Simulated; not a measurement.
{"formula": "PuGa6", "space_group": "P4/nbm", "property": "orbital make-up of the electronic states", "method": {"name": "r²SCAN, with Löwdin's projections of the states", "program": "our DFT code", "known_error": "In our tests on 61 crystals, our DFT code and VASP agreed within 0.05 eV on a centre and 1 point on a share nine times in ten, but another choice of orbitals often changes a share by 10 to 60% of itself, and typically moves a centre by 0.1 eV, or by 0.3 for an early metal's d and 0.7 for a metal's p."}, "notes": ["Our DFT code projects the states on free atoms' orbitals, made orthogonal by Löwdin's method, and our own script averages over energy, so counts and shares are approximate.", "A shell's centre is the mean energy of the middle 80% of its filled states, over all its element's atoms, and its marks are the means around their 10% and 90% points. Its count includes its share of the bonds, so a formally empty shell has one too.", "Energies are from the Fermi level, and states are counted down to −12 eV, or −17 for Pu 6d, Ga 4s and Ga 4p. A shell may have gaps between its marks, so its centre is a mean and needn't be a level. Weight in a distant band can pull a mark far out, and the centre too.", "In reality the 5f states of Pu are much changed by spin–orbit coupling and by correlation, which are left out, so their figures are only a rough guide.", "Densities of states are of both spins, and are converged to about 5%, except beside narrow peaks and in dips. Those at the Fermi level are averaged over about 0.1 eV, so beside a steep edge they take in its tail.", "The rest of the states lies in shells that aren't named, such as most elements' outer s, or in no orbital, as between the atoms. Most metals' empty p shells aren't projected on, so their neighbours' counts and shares take in part of that weight.", "The d shell of Pu is wide enough to take in part of the neighbours' states, so its weight in the filled states and at the Fermi level can be too high.", "The remaining notes are on the crystal's structure and ground state.", "A partly filled 5f shell has several states in r²SCAN, and a calculation can end in one that is up to 0.1 eV per atom above the lowest, with another gap and another ranking of the magnetic orders. In our tests, r²SCAN's volumes for metals with moments on plutonium ran from 6% too small to 10% too large.", "The ground state's moments on plutonium are the spins alone, without the orbital moments that spin–orbit coupling brings. The real moments on plutonium, and their order, may be quite different, and in many such metals they vanish.", "DFT can miss strong correlation in the 5f bands of plutonium, so the real states at the Fermi level may be quite different.", "r²SCAN can give a metal moments that are too large, or that the real one lacks, and can choose the wrong order."], "values": {"filled_shells": {"Pu 6d": {"electrons_per_atom": 2.4, "centre_eV": -3.2, "lower_mark_eV": -8.4, "upper_mark_eV": -0.4}, "Pu 5f": {"electrons_per_atom": 5.5, "centre_eV": -0.69, "lower_mark_eV": -1.4, "upper_mark_eV": -0.2}, "Ga 4s": {"electrons_per_atom": 1.0, "centre_eV": -6.44, "lower_mark_eV": -10.0, "upper_mark_eV": -2.1}, "Ga 4p": {"electrons_per_atom": 1.9, "centre_eV": -3.58, "lower_mark_eV": -8.5, "upper_mark_eV": -0.8}}, "states_at_the_fermi_level_per_eV_per_atom": 0.44, "mean_states_per_eV_per_atom_in_ranges_from_the_fermi_level": {"−1.5 to 0 eV": 0.85, "−0.3 to 0 eV": 0.99, "0 to 0.3 eV": 0.41, "0 to 1.5 eV": 0.39}, "shares_at_the_fermi_level_percent": {"Pu 5f": 54, "Ga 4p": 27, "Pu 6d": 13, "Ga 4s": 5, "the rest": 1}, "states_at_the_fermi_level_per_eV_per_atom_of_its_element": {"Pu 6d": 0.4, "Pu 5f": 1.65, "Ga 4s": 0.025, "Ga 4p": 0.13}}, "structure": {"origin_choice": 2, "cell": {"a": 5.944, "c": 7.66}, "sites": [["Pu", "2c", 0.75, 0.25, 0], ["Ga", "4g", 0.25, 0.25, 0.1583], ["Ga", "8m", 0.0424, 0.9576, 0.3456]], "relaxed_in": "r²SCAN", "starting_structure": "a measured one from the Crystallography Open Database"}, "ground_state": {"method": "r²SCAN", "program": "our DFT code", "energy_above_hull_meV_per_atom": 0, "magnetic_order": "antiferromagnetic"}, "notes_on_the_results": {"notes": ["Within 1.5 eV of the Fermi level the density of states, per eV and atom and averaged over about 0.1 eV, is highest (1.40) at −0.90 eV. It stays above half of that from −1.18 to −0.68 eV. Within 1.5 eV of the Fermi level it is lowest (0.19) at +0.80 eV."]}, "run_times": {"this_property": ["Our DFT code, r²SCAN single point with density of states (14 atoms, 180 k-points, 1,089-point k-mesh for the density of states, spin-polarised): 2.7 min on 16 vCPUs (AMD EPYC)."]}}